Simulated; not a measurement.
{"material": "Hf0.5Zr0.5O2 with Nd on 18.8% of the cation sites and compensating vacancies on 4.69% of the O sites, stress-free", "series": ["Hf0.5Zr0.5O2 with 6 X on cation sites and 3 anion vacancies, in a cell of 32 formula units, stress-free: the element X changes", "Hf0.5Zr0.5O2 with 2n Nd on cation sites and n anion vacancies, in a cell of 32 formula units, stress-free: the number n changes", "Fluorite oxides with 6 Nd on cation sites and 3 anion vacancies, in a cell of 32 formula units, stress-free: the host changes"], "method": "Plane-wave PAW DFT in our DFT code, with static nuclei, in a neutral periodic cell of 32 formula units, Hf13Zr13Nd6O61. Structures were searched with the learned potential PET-MAD, which also proposed the steps, and relaxed on r²SCAN+rVV10's forces at the k-point (¼, ¼, ¼). Values in r²SCAN, PBEsol and LDA are each relaxed again in that functional, on its own lattice, and HSE06's are single points on the r²SCAN+rVV10 structures. Energies, gaps and charges are taken on four k-points that include Γ, after a search for lower electronic states, which also tries spin in the main method, and in the others if the gap is narrow. A gap is between the last filled and the first empty level there, a defect's included. The smooth cutoff is centred at 570 eV, or 510 eV in HSE06. The cell's edges are free and its angles held, but for the monoclinic phase's own. The polar phase's long axis is a, its polar and spacer layers alternate along b, and its polar axis is c. Space groups are those of the pure oxides. Each phase was tested for a plateau by relaxing its atoms further, towards 0.001 eV/Å, and then its cell if they moved, and any fall of over 0.5 meV per formula unit was kept. The cations are in one fixed quasi-random arrangement. The 4f shell of Nd is held in the core. Coordinations are Hoppe's effective ones, with their weighted bond lengths. PET-MAD tried each compensating vacancy or guest anion on each site in turn, separately in each stress-free phase. With several such vacancies that reaches only a few of their arrangements, so a phase's lowest one may lie several to tens of meV per formula unit under the one that is given. The search for the tetragonal phase leans against forms in which Hf and Zr lose their eighth bond, and of two searches for a sevenfold phase, one that keeps it whole is preferred to one that half collapses. Two cells' levels are lined up by the mean electrostatic potential at their O atoms. There is no vibrational, surface or interface energy.", "known_errors": ["The checks against measurements give mean differences, for r²SCAN+rVV10 unless another method is named. Our marks were set beforehand. A value's is in brackets, and changes between compositions or stresses have to be within 50% of their size, with 80% going the right way.", "The polar phase's lattice constants, against measured ones of HfO2 with Ce, Y or Zr and of ZrO2: 0.6% off on 16 values (mark 1%). This met our marks.", "The HSE06 gap, against a film of Hf0.5Zr0.5O2: 6% too high on 1 value (mark 10%). This met our marks.", "The tetragonal phase's energy over the monoclinic's at 0 K, against the heats of that change in hot HfO2 and ZrO2: 28% too high on 2 values (mark 30%); the change is 98% off. This missed our marks.", "Whether the dopants with which one lab found a high remanent polarisation (Y, La, Sr, Ba, Nd, Sm and Er) favour polar over monoclinic HfO2, at 6.25%, more than those with a low one (Al, Ga, In, Mg, Co and Ni): 42 of 42 pairs go the right way. This met our marks. The order within either group wasn't tested.", "Which way HfO2's phases move with more Y, Sr, Ba, Mg or Ce, against experiment: 5 of 6 go the right way. This met our marks. The wrong one is Mg's.", "Other dopants weren't checked, nor the effects of vacancies or strain.", "VASP's r²SCAN+rVV10 differs by 6% on 23 energies (of 36 meV per formula unit on average).", "In undoped crystals, on 33 energies (of 47 meV per formula unit on average), the differences from the RPA are 6% for r²SCAN+rVV10, 33% for r²SCAN, 13% for PBEsol, 35% for LDA and 50% for HSE06.", "A doped cell's stress-free phases are searched twice, the second time harder. So a lower form may remain.", "Another quasi-random arrangement of the dopants changed 84 energies between phases by 24% on average, and 28 meV per formula unit at most."], "doubts": ["Some of these results are doubtful; see the notes after them."], "energy_over_the_polar_phase_meV_per_formula_unit": {"monoclinic (P2₁/c)": {"r²SCAN+rVV10": 45.9, "r²SCAN": 29.1, "HSE06": 17.4, "methods_agree_on_the_sign": "yes among these, but the polar phase isn't kept in PBEsol and LDA"}, "tetragonal (P4₂/nmc)": {"r²SCAN+rVV10": -52.8, "r²SCAN": -48.1, "HSE06": -46.6, "methods_agree_on_the_sign": "yes among these, but the polar phase isn't kept in PBEsol and LDA"}}, "lowest_of_these": {"r²SCAN+rVV10": "tetragonal", "r²SCAN": "tetragonal", "HSE06": "tetragonal"}, "r²SCAN+rVV10_over_the_polar_phase_in_two_other_quasi_random_arrangements_searched_once_meV_per_formula_unit": [{"antipolar": -4.6, "tetragonal": -95.2}, {"antipolar": -29.9, "tetragonal": -108.7}], "changes": {"from": "Hf0.5Zr0.5O2, stress-free", "the monoclinic (P2₁/c) phase's energy over the polar phase's, in meV per formula unit": {"r²SCAN+rVV10": 84.8, "r²SCAN": 84.8, "HSE06": 83.0, "methods_agree_on_the_sign": "yes among these, but the polar phase isn't kept in PBEsol and LDA"}, "the tetragonal (P4₂/nmc) phase's energy over the polar phase's, in meV per formula unit": {"r²SCAN+rVV10": -106.7, "r²SCAN": -104.5, "HSE06": -100.8, "methods_agree_on_the_sign": "yes among these, but the polar phase isn't kept in PBEsol and LDA"}, "the polar phase's gap, in eV": {"r²SCAN+rVV10": -0.52, "r²SCAN": -0.48, "HSE06": -0.53, "methods_agree_on_the_sign": "yes among these, but the polar phase isn't kept in PBEsol and LDA"}, "the polar phase's last filled and first empty levels, in eV": {"HSE06": [0.04, -0.49]}}, "phases": {"polar orthorhombic (Pca2₁)": {"search": "PET-MAD relaxed 515 starts, of which 139 kept this phase, and r²SCAN+rVV10 refined 6.", "r²SCAN+rVV10": {"a_b_c_A": [5.255, 5.15, 5.176], "volume_per_cation_site_A3": 35.02, "by_element": {"Nd": {"coordination": 7.2, "bond_A": 2.388, "bader_charge_e": 2.21}, "Hf": {"coordination": 6.5, "bond_A": 2.129, "bader_charge_e": 2.72}, "Zr": {"coordination": 6.4, "bond_A": 2.14, "bader_charge_e": 2.68}, "O": {"coordination": 3.3, "bond_A": 2.16, "bader_charge_e": -1.37}}, "mean_anion_shifts_from_fluorite_A": {"tetragonal_along_a": 0.235, "polar_along_c": 0.162, "antipolar_along_c": 0.172}, "rms_shift_from_the_pure_phase_A": 0.35}, "r²SCAN": {"a_b_c_A": [5.274, 5.162, 5.19]}, "gap_eV": {"r²SCAN+rVV10": 4.06, "r²SCAN": 4.1, "HSE06": 5.19}, "lowest_sites_found": [{"what": "anion vacancy", "bonded_sites": ["Hf", "Hf", "Zr"], "nearest_dopant_A": 3.5, "nearest_vacancy_A": 3.0}, {"what": "anion vacancy", "bonded_sites": ["Hf", "Nd", "Zr"], "nearest_dopant_A": 2.1, "nearest_vacancy_A": 3.0}, {"what": "anion vacancy", "bonded_sites": ["Hf", "Nd", "Zr"], "nearest_dopant_A": 2.1, "nearest_vacancy_A": 5.2}]}, "monoclinic (P2₁/c)": {"search": "PET-MAD relaxed 363 starts, of which 182 kept this phase, and r²SCAN+rVV10 refined 18.", "r²SCAN+rVV10": {"a_b_c_A": [5.362, 5.225, 5.235], "angles_deg": [90.0, 90.0, 98.0], "volume_per_cation_site_A3": 36.3, "by_element": {"Nd": {"coordination": 6.6, "bond_A": 2.36, "bader_charge_e": 2.2}, "Hf": {"coordination": 6.5, "bond_A": 2.13, "bader_charge_e": 2.72}, "Zr": {"coordination": 6.2, "bond_A": 2.124, "bader_charge_e": 2.66}, "O": {"coordination": 3.2, "bond_A": 2.151, "bader_charge_e": -1.36}}}, "r²SCAN": {"a_b_c_A": [5.383, 5.242, 5.25], "angles_deg": [90.0, 90.0, 98.2]}, "PBEsol": {"a_b_c_A": [5.352, 5.22, 5.235], "angles_deg": [90.0, 90.0, 98.4]}, "LDA": {"a_b_c_A": [5.302, 5.177, 5.191], "angles_deg": [90.0, 90.0, 98.3]}, "gap_eV": {"r²SCAN+rVV10": 4.17, "r²SCAN": 4.2, "PBEsol": 3.71, "LDA": 3.68, "HSE06": 5.28}, "last_filled_and_first_empty_levels'_shifts_from_the_polar_phase_eV": {"HSE06": [-0.07, 0.02]}, "lowest_sites_found": [{"what": "anion vacancy", "bonded_sites": ["Hf", "Nd", "Nd"], "nearest_dopant_A": 2.1, "nearest_vacancy_A": 5.6}, {"what": "anion vacancy", "bonded_sites": ["Zr", "Zr", "Zr"], "nearest_dopant_A": 3.8, "nearest_vacancy_A": 5.2}, {"what": "anion vacancy", "bonded_sites": ["Hf", "Zr", "Zr"], "nearest_dopant_A": 3.6, "nearest_vacancy_A": 5.2}]}, "antipolar orthorhombic (Pbca)": {"search": "PET-MAD relaxed 483 starts, of which 165 kept this phase, and r²SCAN+rVV10 refined 2.", "not_found": "In r²SCAN+rVV10 it distorted past our own limits for counting it as that phase. It ended 0.38 Å rms from the pure antipolar phase, with 8 atoms over 0.7 Å from its sites, and 41% of the way to the cubic phase. That end lies at -21.5 meV per formula unit from the polar phase."}, "tetragonal (P4₂/nmc)": {"search": "PET-MAD relaxed 483 starts, of which 192 kept this phase, and r²SCAN+rVV10 refined 11.", "r²SCAN+rVV10": {"a_b_c_A": [5.191, 5.163, 5.172], "volume_per_cation_site_A3": 34.65, "by_element": {"Nd": {"coordination": 7.4, "bond_A": 2.406, "bader_charge_e": 2.22}, "Hf": {"coordination": 6.6, "bond_A": 2.129, "bader_charge_e": 2.72}, "Zr": {"coordination": 6.6, "bond_A": 2.153, "bader_charge_e": 2.68}, "O": {"coordination": 3.4, "bond_A": 2.167, "bader_charge_e": -1.37}}, "rms_shift_from_the_pure_phase_A": 0.39, "share_of_Hf_and_Zr_with_eight_bonds_of_those_that_vacancies_allow": 0.37}, "r²SCAN": {"a_b_c_A": [5.208, 5.176, 5.187]}, "PBEsol": {"a_b_c_A": [5.165, 5.159, 5.158]}, "LDA": {"a_b_c_A": [5.12, 5.117, 5.114]}, "gap_eV": {"r²SCAN+rVV10": 4.18, "r²SCAN": 4.22, "PBEsol": 3.61, "LDA": 3.58, "HSE06": 5.33}, "last_filled_and_first_empty_levels'_shifts_from_the_polar_phase_eV": {"HSE06": [0.12, 0.26]}, "note": "It's nearer to the cubic phase than to the tetragonal one, and that shift is from the cubic one.", "lowest_sites_found": [{"what": "anion vacancy", "bonded_sites": ["Nd", "Zr", "Zr", "Zr"], "nearest_dopant_A": 2.2, "nearest_vacancy_A": 3.7}, {"what": "anion vacancy", "bonded_sites": ["Hf", "Hf", "Zr", "Zr"], "nearest_dopant_A": 4.3, "nearest_vacancy_A": 5.8}, {"what": "anion vacancy", "bonded_sites": ["Hf", "Hf", "Nd", "Zr"], "nearest_dopant_A": 2.2, "nearest_vacancy_A": 3.7}]}, "non-polar orthorhombic (Pbcn)": {"search": "PET-MAD relaxed 507 starts, of which 0 kept this phase, and r²SCAN+rVV10 refined 2.", "not_found": "In r²SCAN+rVV10 it relaxed to a structure nearer to the tetragonal phase. It ended 0.34 Å rms from the pure tetragonal phase, with 3 atoms over 0.7 Å from its sites, and 18% of the way to the antipolar phase. That end lies at -30.1 meV per formula unit from the polar phase."}}, "r²SCAN+rVV10_structure_of_the_polar_phase": {"cell_A": [[10.511, 0.0, 0.0], [0.0, 10.299, 0.0], [0.0, 0.0, 10.353]], "fractional_positions": {"Nd": "0.0058 0.0265 0.0142; 0.2385 0.4996 0.2499; 0.5047 0.2447 0.2449; 0.4985 0.4947 0.5147; 0.4963 0.7458 0.7612; 0.7471 0.4992 0.2571", "Hf": "0.0149 0.0056 0.4889; 0.9842 0.2392 0.7311; 0.0113 0.5122 0.4968; 0.9907 0.7474 0.2468; 0.2648 0.2396 0.4908; 0.2653 0.7474 0.5026; 0.4819 0.2385 0.7430; 0.4864 0.5027 0.0083; 0.4849 0.7385 0.2578; 0.7341 0.0120 0.7371; 0.7514 0.2414 0.9926; 0.7624 0.2369 0.4892; 0.7390 0.7376 0.0152", "Zr": "0.0062 0.2581 0.2683; 0.0076 0.5268 0.9930; 0.9939 0.7418 0.7334; 0.2445 0.0084 0.2501; 0.2285 0.0122 0.7443; 0.2696 0.2454 0.9861; 0.2360 0.5070 0.7519; 0.2624 0.7521 0.0031; 0.5240 0.0051 0.0056; 0.5097 0.0069 0.4992; 0.7446 0.9841 0.2682; 0.7509 0.5060 0.7515; 0.7596 0.7368 0.5031", "O": "0.1516 0.1616 0.1335; 0.1206 0.1346 0.3758; 0.1256 0.1477 0.6189; 0.1139 0.1628 0.8660; 0.0326 0.4223 0.1639; 0.1329 0.3781 0.4160; 0.0733 0.4082 0.6753; 0.1617 0.4103 0.9301; 0.1202 0.6606 0.1130; 0.1095 0.6476 0.3773; 0.1273 0.6430 0.6169; 0.1135 0.6440 0.8626; 0.0794 0.9147 0.1913; 0.1755 0.9060 0.4296; 0.0617 0.9130 0.6659; 0.1635 0.9014 0.9099; 0.3889 0.0994 0.1128; 0.3678 0.1067 0.3755; 0.3785 0.1156 0.6172; 0.3630 0.1117 0.8639; 0.3637 0.3690 0.1166; 0.3763 0.3589 0.3839; 0.3338 0.3553 0.6441; 0.4144 0.3582 0.8852; 0.3854 0.6219 0.1274; 0.3627 0.6263 0.3808; 0.3628 0.6157 0.6383; 0.3544 0.6083 0.8908; 0.3223 0.8446 0.1806; 0.4266 0.8502 0.4231; 0.3145 0.8603 0.6662; 0.4251 0.8524 0.9435; 0.6654 0.1111 0.1200; 0.6281 0.1143 0.3788; 0.6340 0.1556 0.6233; 0.6104 0.1470 0.8770; 0.6327 0.3742 0.0814; 0.6427 0.3623 0.3991; 0.5951 0.3977 0.7098; 0.6167 0.6357 0.1292; 0.6208 0.6409 0.3782; 0.6494 0.6358 0.6317; 0.6276 0.5962 0.8922; 0.5880 0.8864 0.1663; 0.6699 0.8886 0.4211; 0.5747 0.9262 0.6664; 0.6853 0.8940 0.9030; 0.8926 0.2031 0.1158; 0.8748 0.1186 0.3616; 0.8809 0.1050 0.6115; 0.8575 0.1257 0.8597; 0.8930 0.3676 0.3950; 0.8325 0.3472 0.6461; 0.8597 0.3995 0.9070; 0.8767 0.6289 0.1227; 0.8757 0.6248 0.3856; 0.8889 0.6047 0.6311; 0.8701 0.6698 0.8794; 0.8444 0.8730 0.1294; 0.9095 0.8678 0.3935; 0.8242 0.8499 0.6667"}}, "notes_on_the_results": {"doubts": ["The cell that is listed as the polar phase is strongly distorted, and lies 44% of the way to the tetragonal phase. The other energies count from it.", "In PBEsol, the polar phase distorted past our own limits for counting it as that phase, or changed its variant. It ended 0.35 Å rms from the pure polar phase, with 7 atoms over 0.7 Å from its sites, and 46% of the way to the tetragonal phase.", "In LDA, the polar phase relaxed to a structure nearer to the tetragonal phase. It ended 0.31 Å rms from the pure tetragonal phase, with 3 atoms over 0.7 Å from its sites, and 21% of the way to the polar phase.", "Of two searches for the stress-free monoclinic phase, before any neutral vacancy was added, the less distorted cell was kept, which lay 18% of the way to another phase or variant. The other, at 26%, was 4 meV per formula unit lower in r²SCAN+rVV10.", "The cell that is listed as tetragonal is so only on average. It has distorted with the cell's own period, and only 37% of the Hf and Zr that could have eight bonds keep them. An undistorted tetragonal phase would lie higher."]}, "run_times": ["one phase's search with PET-MAD, and its r²SCAN+rVV10 relaxations in our DFT code, 20 runs (93 atoms): 1,267 to 9,066 s each on 8 vCPUs (AMD EPYC).", "tighter r²SCAN+rVV10 relaxations of the phases in our DFT code, 11 runs (93 atoms): 62 to 263 s each on 8 vCPUs (AMD EPYC, Intel Xeon).", "r²SCAN+rVV10 single points in our DFT code, with a search for lower electronic states and Bader charges (93 atoms): 840 s on 16 vCPUs (AMD EPYC).", "the phases, bands and saddle relaxed again in r²SCAN, in our DFT code, with steps from PET-MAD (93 atoms): 288 s on 8 vCPUs (AMD EPYC).", "tighter r²SCAN relaxations of the phases in our DFT code (93 atoms): 370 s on 8 vCPUs (Intel Xeon).", "r²SCAN single points in our DFT code, with a search for lower electronic states (93 atoms): 173 s on 16 vCPUs (AMD EPYC).", "the phases, bands and saddle relaxed again in PBEsol, in our DFT code, with steps from PET-MAD (93 atoms): 320 s on 8 vCPUs (AMD EPYC).", "tighter PBEsol relaxations of the phases in our DFT code (93 atoms): 97 s on 8 vCPUs (Intel Xeon).", "PBEsol single points in our DFT code, with a search for lower electronic states (93 atoms): 80 s on 16 vCPUs (AMD EPYC).", "the phases, bands and saddle relaxed again in LDA, in our DFT code, with steps from PET-MAD (93 atoms): 415 s on 8 vCPUs (AMD EPYC).", "tighter LDA relaxations of the phases in our DFT code (93 atoms): 93 s on 8 vCPUs (Intel Xeon).", "LDA single points in our DFT code, with a search for lower electronic states (93 atoms): 67 s on 16 vCPUs (AMD EPYC).", "HSE06 single points in our DFT code, with a search for lower electronic states (93 atoms): 40 s on one H200.", "r²SCAN+rVV10 single points in our DFT code, with a search for lower electronic states, 2 runs (93 atoms): 151 to 192 s each on 16 vCPUs (AMD EPYC, Intel Xeon 6975P-C)."]}